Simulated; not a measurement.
{"formula": "CaCrO(PO4)", "space_group": "C2/c", "property": "refractive index and optical absorption", "method": {"name": "r²SCAN+U by independent particles, moved to HSE06's gap, without excitons, local fields, phonons or spin–orbit coupling", "program": "dft", "known_error": "We have no test on magnets, and in our tests on 54 other crystals with direct gaps over 1.2 eV, it missed the refractive index measured below the gap by 3% on average."}, "notes": ["In a magnet one shift for all transitions is crude, and those within an ion's own shell, which colour many such crystals, are missing.", "The onsets share the error of HSE06's gap. In our tests on 44 magnetic insulators of 3d metals, HSE06 missed the measured gap, mostly an edge of absorption, by 0.7 eV on average, and was usually too wide.", "The remaining notes are on the crystal's structure and ground state.", "In our tests on oxides, the gap in r²SCAN with a U missed measured ones by 0.5 eV on average, and was about as often too wide as too narrow.", "r²SCAN+U can choose the wrong magnetic order, or give one to a crystal that really has none."], "caution": "Some of these results are doubtful; see the notes after them.", "values": {"refractive_index_at_long_wavelengths": 1.82, "electronic_permittivity": 3.32, "refractive_index_at_589_nm": 1.85, "refractive_index_at_589_nm_by_polarisation": {"nearly perpendicular to the bc plane": 1.76, "along b": 1.84, "at 3° from c": 1.94}, "birefringence_at_long_wavelengths": 0.16, "birefringence_at_589_nm": 0.178, "abbe_number": 40, "onset_of_direct_absorption_at_1_per_μm_eV": 3.89, "onset_above_band_gap_eV": 0.05, "onset_of_direct_absorption_at_10_per_μm_eV": 5.61, "direct_absorption_at_589_nm_per_μm": 0, "efficiency_of_an_ideal_solar_cell_0.5_μm_thick_by_direct_absorption_percent": 0.1}, "structure": {"cell": {"a": 6.556, "b": 8.622, "c": 6.942, "beta": 113.75}, "sites": [["Ca", "4e", 0, 0.3284, 0.25], ["Cr", "4a", 0, 0, 0], ["P", "4e", 0, 0.6813, 0.25], ["O", "4e", 0, 0.0785, 0.25], ["O", "8f", 0.1035, 0.2164, 0.6292], ["O", "8f", 0.1741, 0.4265, 0.9106]], "relaxed_in": "r²SCAN+U (U = 1 eV on Cr)", "starting_structure": "a calculated one from the Alexandria database"}, "ground_state": {"method": "r²SCAN+U", "program": "dft", "energy_above_hull_meV_per_atom": 65, "magnetic_order": "antiferromagnetic"}, "notes_on_the_results": {"notes": ["Every transition is moved up by 1.55 eV, which makes the least direct gap 3.88 eV, as in HSE06. The band gap in HSE06 is 3.83 eV, and without phonons nothing is absorbed between the two.", "The transition across r²SCAN+U's least direct gap is weak: its Kane energy 2|p|²/m is 0.02 eV, as a mean over polarisations. Several states lie at each end, and the Kane energy is summed over those at one end. The first transition at that point whose mean Kane energy is 1 eV or more lies 1.77 eV higher.", "Some polarisation reaches 1 per μm at 3.88 eV, but from 4.28 to 4.86 eV none does, and only at 5.11 eV do they all. The first polarisation lies nearly perpendicular to the bc plane and the last perpendicular to the bc plane, 2° apart. In between, the strongest absorption falls back to 0.08 per μm, at 4.74 eV.", "Up to 11 eV, the mean ε₂, smoothed by 0.1 eV, has peaks of 2.2 at 5.7 eV, 3.2 at 6.8 eV, 2.7 at 7.4 eV and 2.4 at 9.0 eV.", "A weaker band lies below the main absorption, and the onset at 1 per μm may be either's."]}, "run_times": {"this_property": ["HSE06 single point with band energies (32 atoms, 24 k-points, bands at 6 k-points, spin-polarised): 1.8 min on 16 vCPUs (AMD EPYC).", "r²SCAN+U single point with independent-particle optics, 2 runs (32 atoms, 120 k-points, spin-polarised): 52 s (1 k-point for the optics, 83 empty bands) and 28 min (124 empty bands, k·p interpolation between the k-points) on 16 vCPUs (AMD EPYC).", "Together these used 8.2 vCPU-hours."]}}